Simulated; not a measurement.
{"formula": "CaZr2IrO8", "space_group": "Cmmm", "property": "infrared spectrum", "method": {"name": "r²SCAN, from the harmonic vibrations at Γ and the Born charges, with those charges from Berry phases, and with the electronic permittivity in HSE06", "program": "dft", "known_error": "In our tests of r²SCAN on 200 measured infrared and Raman lines of 41 crystals, half of the frequencies were within 1.6% and nine in ten within 7%, soft ones worst, but no intensity was compared with a measurement; none of those tests was on a magnet."}, "notes": ["In our tests HSE06's electronic permittivity was 5% below the measured one in MnO, and 7 to 25% below PBEsol+U's in four oxides.", "By symmetry, the optical modes are 5Ag + 3B1g + 3B2g + 4B3g, seen in Raman spectra alone; 6B1u + 5B2u + 6B3u, seen in infrared spectra alone; and Au, seen in neither.", "Only a few kinds of bond are examined in naming a mode's motion, so it may also stretch others.", "The lines are at their harmonic, transverse frequencies. Stability away from Γ wasn't calculated. Intensities are areas, averaged over directions and for a mole of the formula as it's written. A relative one has the largest as 100, and is null where symmetry forbids the line. Brackets give the direction of the field that is absorbed. Only the main shares of the kinetic energy are given.", "The values leave out spin–orbit coupling.", "The remaining notes are on the crystal's structure and ground state.", "The magnetic orders were compared without spin–orbit coupling, which is strong on Ir, and can change which is lowest.", "r²SCAN can choose the wrong magnetic order, or give one to a crystal that really has none."], "caution": "The crystal's structure or ground state is in some doubt; see the notes after the results.", "values": {"infrared_active_lines": 17, "strongest_line_cm-1": 558, "its_intensity_km_per_mol": 4402, "total_intensity_km_per_mol": 21179, "highest_polar_longitudinal_frequency_cm-1": 805, "lines": [{"frequency_cm-1": 92, "symmetry": "B1g", "relative_intensity": null, "raman_active": true, "kinetic_energy": "O 100%"}, {"frequency_cm-1": 107, "symmetry": "B3g", "relative_intensity": null, "raman_active": true, "kinetic_energy": "Zr 98%"}, {"frequency_cm-1": 125, "symmetry": "B3u (∥ a)", "relative_intensity": 0, "raman_active": false, "kinetic_energy": "Ca 74%, O 20%"}, {"frequency_cm-1": 139, "symmetry": "B1u (∥ c)", "relative_intensity": 3, "raman_active": false, "kinetic_energy": "Zr 57%, Ir 25%"}, {"frequency_cm-1": 157, "symmetry": "B2u (∥ b)", "relative_intensity": 16, "raman_active": false, "kinetic_energy": "Zr 35%, O 30%, Ir 23%"}, {"frequency_cm-1": 165, "symmetry": "B2g", "relative_intensity": null, "raman_active": true, "kinetic_energy": "Zr 91%"}, {"frequency_cm-1": 204, "symmetry": "B1g", "relative_intensity": null, "raman_active": true, "kinetic_energy": "O 100%"}, {"frequency_cm-1": 229, "symmetry": "B3u (∥ a)", "relative_intensity": 6, "raman_active": false, "kinetic_energy": "O 68%, Ir 25%"}, {"frequency_cm-1": 242, "symmetry": "B3u (∥ a)", "relative_intensity": 78, "raman_active": false, "kinetic_energy": "Zr 59%, O 32%"}, {"frequency_cm-1": 246, "symmetry": "B3g", "relative_intensity": null, "raman_active": true, "kinetic_energy": "O 100%"}, {"frequency_cm-1": 270, "symmetry": "B1u (∥ c)", "relative_intensity": 29, "raman_active": false, "kinetic_energy": "Ca 72%, O 17%"}, {"frequency_cm-1": 273, "symmetry": "B2u (∥ b)", "relative_intensity": 28, "raman_active": false, "kinetic_energy": "O 41%, Ca 29%, Ir 23%"}, {"frequency_cm-1": 306, "symmetry": "Au", "relative_intensity": null, "raman_active": false, "kinetic_energy": "O 100%"}, {"frequency_cm-1": 324, "symmetry": "Ag", "relative_intensity": null, "raman_active": true, "kinetic_energy": "Zr 95%"}, {"frequency_cm-1": 331, "symmetry": "B2u (∥ b)", "relative_intensity": 9, "raman_active": false, "kinetic_energy": "Ca 43%, O 21%, Zr 19%"}, {"frequency_cm-1": 346, "symmetry": "B3u (∥ a)", "relative_intensity": 7, "raman_active": false, "kinetic_energy": "O 71%, Ir 19%"}, {"frequency_cm-1": 348, "symmetry": "B1u (∥ c)", "relative_intensity": 38, "raman_active": false, "kinetic_energy": "O 73%, Ir 16%", "motion": "stretches Zr–O"}, {"frequency_cm-1": 362, "symmetry": "B3g", "relative_intensity": null, "raman_active": true, "kinetic_energy": "O 99%", "motion": "stretches Zr–O"}, {"frequency_cm-1": 365, "symmetry": "B2g", "relative_intensity": null, "raman_active": true, "kinetic_energy": "O 91%"}, {"frequency_cm-1": 394, "symmetry": "B1g", "relative_intensity": null, "raman_active": true, "kinetic_energy": "O 100%"}, {"frequency_cm-1": 437, "symmetry": "B3g", "relative_intensity": null, "raman_active": true, "kinetic_energy": "O 99%", "motion": "stretches Zr–O"}, {"frequency_cm-1": 439, "symmetry": "B1u (∥ c)", "relative_intensity": 17, "raman_active": false, "kinetic_energy": "O 86%"}, {"frequency_cm-1": 440, "symmetry": "B3u (∥ a)", "relative_intensity": 14, "raman_active": false, "kinetic_energy": "O 95%"}, {"frequency_cm-1": 464, "symmetry": "Ag", "relative_intensity": null, "raman_active": true, "kinetic_energy": "O 100%"}, {"frequency_cm-1": 471, "symmetry": "B2u (∥ b)", "relative_intensity": 73, "raman_active": false, "kinetic_energy": "O 97%", "motion": "stretches Ir–O and Zr–O"}, {"frequency_cm-1": 530, "symmetry": "B1u (∥ c)", "relative_intensity": 51, "raman_active": false, "kinetic_energy": "O 96%", "motion": "stretches Zr–O"}, {"frequency_cm-1": 549, "symmetry": "Ag", "relative_intensity": null, "raman_active": true, "kinetic_energy": "O 98%", "motion": "stretches Ir–O and Zr–O"}, {"frequency_cm-1": 558, "symmetry": "B3u (∥ a)", "relative_intensity": 100, "raman_active": false, "kinetic_energy": "O 91%", "motion": "stretches Ir–O"}, {"frequency_cm-1": 562, "symmetry": "B2u (∥ b)", "relative_intensity": 7, "raman_active": false, "kinetic_energy": "O 88%", "motion": "stretches Zr–O"}, {"frequency_cm-1": 582, "symmetry": "B2g", "relative_intensity": null, "raman_active": true, "kinetic_energy": "O 100%", "motion": "stretches Ir–O and Zr–O"}, {"frequency_cm-1": 727, "symmetry": "Ag", "relative_intensity": null, "raman_active": true, "kinetic_energy": "O 97%", "motion": "stretches Zr–O"}, {"frequency_cm-1": 735, "symmetry": "B1u (∥ c)", "relative_intensity": 5, "raman_active": false, "kinetic_energy": "O 95%", "motion": "stretches Zr–O and Ir–O"}, {"frequency_cm-1": 807, "symmetry": "Ag", "relative_intensity": null, "raman_active": true, "kinetic_energy": "O 99%", "motion": "stretches Ir–O and Zr–O"}]}, "structure": {"cell": {"a": 6.794, "b": 6.878, "c": 6.548}, "sites": [["Ca", "2a", 0, 0, 0], ["Zr", "4l", 0, 0.5, 0.2457], ["Ir", "2d", 0, 0, 0.5], ["O", "4i", 0, 0.3191, 0], ["O", "4j", 0, 0.2862, 0.5], ["O", "8o", 0.1967, 0, 0.2919]], "relaxed_in": "r²SCAN", "starting_structure": "a calculated one from the Alexandria database"}, "ground_state": {"method": "r²SCAN", "program": "dft", "energy_above_hull_meV_per_atom": 94, "magnetic_order": "antiferromagnetic"}, "notes_on_the_results": {"notes": ["The Born charges, as means over directions and each element's atoms, are 2.60 for Ca, 6.60 for Zr, 7.13 for Ir and −2.87 for O. A line's dipole needn't follow from the mean Born charges, since their principal values run from 1.35 to 3.60 for Ca, from 5.17 to 8.02 for Zr and from −5.80 to −1.16 for O.", "The remaining notes are on the crystal's structure and ground state.", "Without a U, the gap in r²SCAN of a compound with moments on an open d shell can be several times too narrow."]}, "run_times": {"this_property": ["r²SCAN finite-difference Γ-point phonons with their ground state (24 atoms, 128 k-points, spin-polarised): 3.8 min on 16 vCPUs (AMD EPYC).", "r²SCAN single point with Berry-phase polarisation, 18 runs (24 atoms, 6×6×6 k-mesh, spin-polarised): 13 s to 1.9 min each on 16 vCPUs, summing to 15 min.", "HSE06 single point (24 atoms, 32 k-points, spin-polarised): 40 s on 16 vCPUs (Intel Xeon).", "HSE06 DFPT permittivity and Born charges with their ground state (24 atoms, 32 k-points, spin-polarised): 43 min on 32 vCPUs (Intel Xeon).", "Together these used 28 vCPU-hours."]}}